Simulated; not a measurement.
{"formula": "LaRh6Si4", "space_group": "P-6m2", "property": "optical response and colour of a metal", "method": {"name": "r²SCAN", "program": "dft", "known_error": "In our tests on 21 metals, its reflectance near 633 nm missed the measured one by 4 percentage points in the median, but by 19 to 28 in copper, TiN and AuAl₂, and in an earlier test by 38 in VN."}, "notes": ["The spectrum is that of independent particles, without local fields or spin–orbit coupling. The free electrons' damping isn't calculated, but taken as 0.1 eV. The transitions between bands are smeared by 0.1 eV, and their lifetimes, which would smooth peaks and dips, are left out.", "A reflectance is a flat surface's at normal incidence, and the colour is that of its mirror reflection in daylight. They and ε are means over polarisations. The film is free-standing and has that mean ε, and the sunlight is AM1.5G. The sphere is far smaller than the wavelength, and a value for a range is a mean over photon energy.", "r²SCAN misplaces the f levels of La, so the transitions from or to them are unreliable.", "The lowest plasmon is taken as the first energy at which ε₁ rises through zero with an ε₂ under 2, or under 5 if that zero is sharp. The strongest peak of energy loss can lie far higher. Over 8 eV ε₁ often grazes zero, so the plasmon can be many eV wide, and another zero could have counted. Its energy hasn't been tested against measurement."], "values": {"unscreened_plasma_energy_of_free_electrons_eV": 3.42, "least_unscreened_plasma_energy_over_polarisations_eV": 3.22, "polarisation_of_plasmon_and_onset": "along c", "lowest_plasmon_eV": 17.75, "interband_onset_eV": null, "reflectance_percent": {"450 nm": 48, "550 nm": 53, "633 nm": 56, "650 nm": 57}, "permittivity_at_633_nm": {"ε1": 3.0, "ε2": 26}, "interband_ε2": {"0.5 eV": 19, "0.75 eV": 31, "1 eV": 31, "1.25 eV": 26, "1.5 eV": 22, "2 eV": 25, "3 eV": 15, "5 eV": 8.4}, "colour_CIELAB": {"L*": 78, "a*": 1, "b*": 4, "C*": 4}, "sunlight_absorbed_by_an_opaque_piece_percent": 46, "daylight_through_a_10_nm_film_percent": 21, "width_of_hyperbolic_range_eV": 0.0, "absorption_of_a_small_sphere_in_water_um2_per_um3": {"400 to 700 nm": 13, "700 to 1350 nm": 4.1}, "mean_interband_ε2_from_800_to_2500_nm": 27}, "structure": {"cell": {"a": 7.009, "c": 3.815}, "sites": [["La", "1a", 0, 0, 0], ["Rh", "3j", 0.5326, 0.4674, 0], ["Rh", "3k", 0.2008, 0.7992, 0.5], ["Si", "1c", "1/3", "2/3", 0], ["Si", "3k", 0.796, 0.204, 0.5]], "relaxed_in": "r²SCAN", "starting_structure": "a calculated one from the Open Quantum Materials Database"}, "ground_state": {"method": "r²SCAN", "program": "dft", "energy_above_hull_meV_per_atom": 0, "magnetic_order": "none"}, "notes_on_the_results": {"notes": ["The free electrons' plasma energy is 3.42 eV (3.2 across c and 3.8 along c). The plasmon is given for light polarised along c, where the crystal conducts best. That polarisation's ε₁ first rises through zero at 0.78 eV, but with an ε₂ of 16 that is too damped to count as a plasmon. The lowest zero that is sharp, or has little loss, is the plasmon at 17.75 eV.", "Up to 8 eV, the mean ε₂ of the transitions between bands has local peaks of 32 at 0.9 eV and 29 at 1.8 eV. For light polarised along c, the ε₂ of the transitions between bands is already over 1 at 0.3 eV, the lowest energy that is looked at, so no onset is given. A clear window, in which it stays under 1 just above the plasmon, is looked for only where the plasmon lies under 5 eV.", "At 633 nm, depending on the polarisation, it reflects 57% across c and 55% along c, a contrast of 3 points by the unrounded values.", "The absorption of a small sphere of it in water has no strong, clear peak between 0.5 and 5 eV, but rises to 48 μm² per μm³ by 5 eV. The sphere's plasmon needs ε₁ near −3.5 and a small ε₂.", "From 4.40 eV to 6.81 eV, ε₁ is negative for one polarisation and positive for another, and that is the widest of several such stretches. But to count as hyperbolic it has to be larger in size than ε₂ in both, and no such range is 0.05 eV wide. Within that stretch it comes nearest at 5.56 eV, where ε is 2.5 + 8.1i across c and −2.6 + 8.2i along c."]}, "run_times": {"this_property": ["r²SCAN single point with independent-particle optics (11 atoms, 432 k-points, 158 bands, k·p interpolation between the k-points): 1.9 min on 4 vCPUs (AMD EPYC)."]}}